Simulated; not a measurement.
{"formula": "Ti3Ta2Nb3", "space_group": "Immm", "property": "relaxed structure and formation energy", "method": {"name": "r²SCAN", "program": "dft", "known_error": "On alloys and other crystals with few anions or none in our tests, it missed measured formation enthalpies by 0.05 eV per atom and volumes by 1.5% on average. Its competing phases and elements may have used any of our builds. Put on one zero, their energies agreed within 0.13 meV per atom in nine of ten, but about one magnetic run in fifty ended in another state."}, "notes": ["A learned potential took the relaxation's first steps, and DFT finished it. No distortion of lower symmetry was looked for, except any that an order of spins or orbitals brings, so the crystal may be unstable against one.", "The values with spin–orbit coupling rest on a further run, with no atom moved and the spins started along c. All the others leave it out.", "The hull is built from a list of measured and predicted phases of these elements, in the same method. Most of those were relaxed by a learned potential and then loosely by DFT, which in a few left the potential's cell as it was.", "In our tests the cohesive energies of 22 transition metals missed by 0.4 eV per atom on average, and a compound carries its elements' errors in proportion.", "The states at the Fermi level are averaged over about 0.1 eV.", "A label such as Ti1 counts that element's sites, in the structure's order.", "The formation energy is relative to ω-Ti (lower in r²SCAN than its usual form), bcc Ta and bcc Nb.", "Our list of phases has no other structure of this formula, so none was compared.", "r²SCAN can give a metal moments that are too large, or that the real one lacks, and can choose the wrong order."], "caution": "Some of these results are doubtful; see the notes after them.", "structure": {"cell": {"a": 3.316, "b": 4.675, "c": 18.379}, "sites": [["Ti", "2a", 0, 0, 0], ["Ti", "4j", 0.5, 0, 0.3735], ["Ta", "4i", 0, 0, 0.2471], ["Nb", "2c", 0.5, 0.5, 0], ["Nb", "4j", 0.5, 0, 0.1244]], "relaxed_in": "r²SCAN", "before_relaxation": {"source": "a calculated one from the Alexandria database", "space_group": "Immm", "cell": {"a": 3.297, "b": 4.651, "c": 18.487}, "sites": [["Ti", "2a", 0, 0, 0], ["Ti", "4j", 0.5, 0, 0.3733], ["Ta", "4i", 0, 0, 0.2472], ["Nb", "2c", 0.5, 0.5, 0], ["Nb", "4j", 0.5, 0, 0.1227]]}}, "values": {"formation_energy_eV_per_atom": 0.076, "energy_above_hull_meV_per_atom": 79, "cohesive_energy_eV_per_atom": 6.08, "band_gap_eV": 0.0, "states_at_fermi_level_per_eV_per_atom": 1.4, "unenhanced_sommerfeld_coefficient_mJ_per_K2_per_mol_of_atoms": 3.3, "density_g_per_cm3": 9.14, "volume_Å3_per_atom": 17.81, "magnetic_order": "antiferromagnetic", "kind_of_order_is_decided_in_this_method": true, "net_moment_μB_per_formula_unit": 0.0, "formation_energy_with_spin_orbit_eV_per_atom": 0.073, "band_gap_with_spin_orbit_eV": 0.0, "states_at_fermi_level_with_spin_orbit_per_eV_per_atom": 1.4, "dimensions_of_bonding": 3, "is_polar": false, "nearest_neighbours_Å": {"Ta–Nb": 2.8, "Ti–Nb": 2.82}, "neighbours": {"Ti1": "8 Nb (4 at 2.82 and 4 at 2.87 Å) and 6 Ti (4 at 3.30 and 2 at 3.32 Å)", "Ti2": "6 Nb (2 at 2.85 and 4 at 2.87 Å), 4 Ta (2 at 2.86 and 2 at 3.22 Å) and 4 Ti (2 at 3.30 and 2 at 3.32 Å)", "Ta": "4 Nb (2 at 2.80 and 2 at 3.32 Å), 4 Ti (2 at 2.86 and 2 at 3.22 Å) and 6 Ta (4 at 2.87 and 2 at 3.32 Å)", "Nb1": "8 Ti (4 at 2.85 and 4 at 2.87 Å) and 6 Nb (4 at 3.27 and 2 at 3.32 Å)", "Nb2": "4 Ta (2 at 2.80 and 2 at 3.32 Å), 6 Ti (2 at 2.82 and 4 at 2.87 Å) and 4 Nb (2 at 3.27 and 2 at 3.32 Å)"}, "lowest_mixture_of_other_formulas": [{"formula": "Ta2Nb3", "space_group": "C2/m", "share_of_atoms": 0.625, "formation_energy_eV_per_atom": -0.005, "structure_is_by_analogy": true}, {"formula": "Ti", "share_of_atoms": 0.375}], "energy_above_that_mixture_meV_per_atom": 79}, "notes_on_the_results": {"notes": ["In its magnetic order, a distortion strains the crystal by up to 1.1%, which is averaged out in the structure that is given."]}, "run_times": {"relaxation_and_ground_state": ["The learned potential PET-MAD, first guess at the structure, which DFT may not use (8 atoms): 11 s on 4 vCPUs (AMD EPYC).", "r²SCAN single point, 5 runs (8 atoms): from 9 s (288 k-points, light settings) to 21 s (288 k-points, spin-polarised, light settings) on 4 vCPUs (AMD EPYC), summing to 71 s.", "r²SCAN single point, 14 runs (spin-polarised): from 10 s (8 atoms, 640 k-points) to 68 s (32 atoms, 196 k-points) on 16 vCPUs (AMD EPYC), summing to 7.4 min.", "r²SCAN relaxation, 5 runs (spin-polarised): from 26 s (8 atoms, 336 k-points, 8 steps) to 2.7 min (32 atoms, 70 k-points, 9 steps) on 16 vCPUs (AMD EPYC), summing to 7.2 min.", "r²SCAN single point, 2 runs (spin-polarised, light settings): 89 s (16 atoms, 144 k-points) and 7.5 min (32 atoms, 72 k-points) on 16 vCPUs (AMD EPYC).", "r²SCAN single point with band energies (16 atoms, 392 k-points, bands at 233 k-points, spin-polarised): 86 s on 16 vCPUs (AMD EPYC).", "r²SCAN single point with density of states (16 atoms, 72 k-points, 576-point k-mesh for the density of states, spin-polarised): 38 s on 16 vCPUs (AMD EPYC).", "r²SCAN+SOC single point with density of states (16 atoms, 72 k-points, 576-point k-mesh for the density of states): 97 s on 16 vCPUs (AMD EPYC).", "Together these used 7.3 vCPU-hours."]}}